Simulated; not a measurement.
{"material": "amorphous SiO₂/largely crystalline HfO₂ with an oxide layer of 50% Rb and 50% Zr", "family": "dipole layers between amorphous silica and largely crystalline hafnia", "design": {"dopant": "Rb", "codopant": "Zr", "share": 50}, "added_cations_1e14_per_cm2": {"Rb": 3.63, "Zr": 3.63}, "method": "Learned potentials made this structure. NEP89 quenched the two films, and PET-MAD relaxed them, and then, with every mass set to 25 u, melted the middle of the stack at 5000 K, held it at 3200 K for 4.5 ps, cooled it to 1400 K in 9 ps and then to 100 K, and relaxed it. r²SCAN at 500 eV (PAW, Γ point, dipole correction) then relaxed it for up to 12 steps, towards 0.12 eV/Å. Atoms tagged 0 stayed where the potentials put them, and those tagged 2 moved as one body. The undoped stacks' and crystalline oxides' values were calculated beforehand in the DFT code, with the same PAW files. A threshold shift is the vacuum step of a blank, which is the same stack with a layer of HfO₂, less this stack's.", "check_against_measurements": "This method missed its check: for six elements, differences between mean shifts were 0.32 V off, where 0.25 was allowed and predicting no change gives 0.44. That supports a large change's direction, and not its size. The other quantities are unchecked. No measured shift was compared for Rb. No measured shift was compared for Zr.", "limits": "There is no silicon channel, gate metal or fixed charge, and the layer was put at the interface by hand. The potentials have no explicit long-range electrostatics. PET-MAD's energies favour large dipoles more than r²SCAN's do, so it probably exaggerates differences between layers. The slab's free faces can set its gap. The melt's height is fixed by an assumed volume for each oxide, which the added thickness mostly repeats.", "note": "This is one small glass. Its step scatters from glass to glass by 0.6 to 1.2 V, depending on the layer, so only the mean of many is a prediction. A state's shares are as the DFT code divides it among the atoms, and another division would give other shares.", "zero_of_the_shifts": "The blank only adds HfO₂ to HfO₂, which should shift nothing, yet its vacuum step lies 0.26 ± 0.05 V from that of the stack with no layer, for an unknown cause. So the zero of these shifts is unsure by about that much, and those from the blank were mostly more negative than the measured ones.", "threshold_shift_of_all_cells_V": {"mean": -1.13, "standard_error": 0.084, "cells": 127, "mean_from_the_stack_with_no_layer": -0.869}, "r2SCAN": {"vacuum_step_hafnia_less_silica_eV": -1.008, "slab_gap_eV": 4.007, "highest_filled_state_shares": {"O": 0.94, "Si": 0.0, "Hf": 0.03, "Zr": 0.03, "Rb": 0.0}, "lowest_empty_state_shares": {"O": 0.4, "Si": 0.0, "Hf": 0.59, "Zr": 0.01, "Rb": 0.0}, "threshold_shift_V": -0.387, "largest_force_left_eV_per_angstrom": 0.062, "dopants": {"Rb": {"effective_coordination_number": 6.1, "oxygen_bond_angstrom": 3.007, "share_of_its_oxygens_on_Si": 0.72, "share_of_its_oxygens_on_Hf": 0.24}, "Zr": {"effective_coordination_number": 5.33, "oxygen_bond_angstrom": 2.076, "share_of_its_oxygens_on_Si": 0.39, "share_of_its_oxygens_on_Hf": 0.56}}, "Si_O_Si_bridges": 45, "oxygens_on_one_Si": 7, "O_O_bonds": 0}, "structure_from_the_learned_potentials": {"cell_angstrom": [10.5, 10.5, 29.0], "elements": "O O Si O Si O O O O O Si Si O O O O O O O Si O O Si O O O O O Si O O O O Si O Si O Si O O Si O O O Si O O O Si O Si Si Si Si Si O O O O O O O O O Si Si Si Si O Si O Si O O O Hf O O O O O O O Hf Hf O O O O O Hf Hf O O O O O O Hf Hf O O Hf O Hf O O Hf Hf O Hf Hf O O Hf O Hf O O Hf O O O O O O Hf O Hf O O Hf O O O Hf O Hf Hf O O Hf Hf O Zr O O O O O O O Rb Rb Zr O Zr O Rb Zr O Rb", "tags": "111011001000011111000100110010101011101010011011010000000011000001111111212212121112222111212211112111111221122112221222212122221122111211222112111111111111111111", "positions_angstrom": [[2.138, 3.482, 11.789], [10.37, 4.726, 9.623], [2.178, 0.563, 9.465], [2.556, 7.418, 8.66], [1.403, 2.053, 11.919], [5.735, 2.852, 17.931], [2.048, 0.667, 7.833], [3.734, 3.728, 5.9], [1.628, 9.549, 9.816], [0.396, 8.59, 7.616], [4.088, 7.032, 8.31], [5.14, 9.681, 6.781], [4.251, 5.845, 7.222], [10.49, 2.481, 12.598], [4.812, 10.431, 11.945], [8.264, 4.095, 12.293], [0.228, 7.396, 9.924], [0.493, 5.955, 12.095], [7.866, 5.01, 7.511], [4.957, 4.532, 6.584], [5.914, 10.472, 7.982], [8.197, 0.026, 9.284], [1.022, 4.642, 8.473], [4.654, 8.32, 7.52], [6.246, 1.512, 10.33], [6.345, 8.961, 10.161], [7.579, 8.41, 7.811], [7.849, 2.363, 8.25], [8.898, 2.594, 12.309], [9.134, 9.117, 5.739], [8.243, 1.814, 13.53], [1.551, 3.405, 7.562], [7.176, 4.226, 9.889], [1.189, 8.236, 8.964], [6.88, 8.904, 12.685], [10.277, 6.009, 10.712], [4.669, 7.846, 11.831], [7.139, 3.821, 8.33], [3.645, 5.506, 11.593], [9.204, 5.132, 5.368], [3.111, 4.216, 10.733], [6.347, 9.361, 5.705], [3.873, 10.435, 6.108], [2.363, 4.837, 9.423], [5.663, 9.129, 11.63], [7.524, 7.031, 5.624], [6.266, 5.753, 11.794], [1.176, 1.478, 10.39], [2.306, 0.413, 6.25], [3.658, 0.854, 9.993], [7.704, 5.474, 5.962], [7.001, 9.549, 8.806], [0.225, 5.644, 5.755], [2.143, 3.384, 6.02], [7.676, 8.526, 6.186], [5.615, 3.677, 7.801], [6.231, 4.824, 5.556], [2.024, 1.841, 5.516], [4.972, 6.572, 9.576], [8.75, 1.944, 10.836], [0.423, 7.21, 5.299], [0.58, 5.734, 7.349], [1.295, 9.807, 5.584], [1.266, 4.502, 5.191], [0.193, 8.676, 6.024], [4.918, 6.386, 11.182], [7.603, 5.083, 11.179], [7.715, 1.541, 9.673], [8.646, 6.254, 10.834], [6.977, 9.277, 14.274], [4.3, 3.225, 10.327], [4.742, 1.712, 10.977], [9.172, 6.975, 21.975], [4.004, 0.406, 20.164], [7.422, 9.727, 23.748], [5.675, 8.438, 23.368], [2.422, 0.318, 17.909], [2.176, 4.455, 21.785], [3.893, 8.378, 19.743], [3.926, 2.045, 23.807], [5.842, 8.159, 18.029], [2.237, 5.743, 18.143], [10.33, 2.532, 15.857], [9.178, 3.196, 23.373], [0.424, 0.611, 22.274], [5.68, 4.446, 21.788], [0.428, 2.045, 23.802], [5.301, 0.156, 17.812], [1.43, 8.445, 18.542], [7.404, 3.176, 19.877], [9.173, 8.439, 23.367], [9.077, 9.718, 19.668], [3.919, 9.729, 23.743], [7.423, 7.287, 23.795], [3.932, 5.576, 20.147], [2.16, 1.038, 12.919], [9.28, 8.12, 18.477], [7.302, 0.438, 19.968], [7.424, 5.856, 22.268], [7.494, 1.793, 18.284], [3.861, 3.101, 19.547], [9.07, 5.668, 18.05], [5.616, 9.581, 19.636], [0.431, 3.091, 19.605], [2.31, 9.814, 19.712], [3.921, 7.289, 23.794], [3.924, 4.484, 23.74], [2.137, 4.216, 19.539], [0.322, 1.929, 17.65], [0.42, 9.73, 23.739], [3.922, 5.858, 22.268], [7.487, 6.966, 18.647], [7.471, 5.683, 20.158], [7.428, 2.043, 23.809], [3.924, 0.611, 22.28], [0.426, 4.486, 23.736], [4.028, 6.828, 18.467], [5.678, 9.697, 21.79], [2.175, 6.977, 21.97], [5.678, 3.193, 23.375], [2.177, 1.725, 21.986], [8.509, 9.667, 14.502], [5.674, 6.971, 21.978], [0.447, 0.066, 20.169], [2.171, 9.701, 21.785], [9.176, 4.45, 21.785], [2.177, 3.197, 23.371], [5.677, 1.722, 21.993], [3.892, 1.884, 17.728], [2.123, 2.965, 17.717], [9.175, 1.726, 21.989], [7.426, 0.608, 22.282], [7.341, 8.438, 20.015], [9.048, 3.03, 18.003], [5.719, 5.661, 18.212], [2.173, 8.441, 23.364], [0.388, 5.673, 20.036], [5.624, 4.164, 19.621], [0.423, 5.86, 22.263], [7.428, 4.483, 23.743], [9.168, 9.7, 21.788], [9.198, 4.268, 19.613], [0.349, 6.777, 18.085], [0.424, 7.29, 23.79], [1.698, 9.194, 16.5], [0.722, 7.446, 16.232], [3.54, 7.925, 16.824], [5.78, 10.396, 14.604], [0.315, 0.072, 16.197], [9.229, 0.554, 18.234], [6.446, 8.144, 15.32], [4.003, 1.944, 15.689], [2.097, 8.106, 12.678], [1.057, 4.657, 14.478], [9.1, 1.014, 15.222], [4.715, 2.215, 12.571], [3.992, 0.924, 13.955], [3.219, 9.75, 15.132], [9.404, 9.383, 11.619], [5.016, 9.213, 16.3], [7.57, 1.43, 16.292], [6.373, 3.623, 14.941]]}, "structure_after_r2SCAN": {"cell_angstrom": [10.5, 10.5, 29.0], "elements": "O O Si O Si O O O O O Si Si O O O O O O O Si O O Si O O O O O Si O O O O Si O Si O Si O O Si O O O Si O O O Si O Si Si Si Si Si O O O O O O O O O Si Si Si Si O Si O Si O O O Hf O O O O O O O Hf Hf O O O O O Hf Hf O O O O O O Hf Hf O O Hf O Hf O O Hf Hf O Hf Hf O O Hf O Hf O O Hf O O O O O O Hf O Hf O O Hf O O O Hf O Hf Hf O O Hf Hf O Zr O O O O O O O Rb Rb Zr O Zr O Rb Zr O Rb", "tags": "111011001000011111000100110010101011101010011011010000000011000001111111212212121112222111212211112111111221122112221222212122221122111211222112111111111111111111", "positions_angstrom": [[2.163, 3.468, 11.728], [10.361, 4.713, 9.606], [2.145, 0.577, 9.451], [2.556, 7.418, 8.66], [1.347, 2.09, 11.83], [5.468, 2.865, 17.698], [2.048, 0.667, 7.833], [3.734, 3.728, 5.9], [1.622, 9.555, 9.814], [0.396, 8.59, 7.616], [4.088, 7.032, 8.31], [5.14, 9.681, 6.781], [4.251, 5.845, 7.222], [10.474, 2.597, 12.52], [4.772, 10.454, 11.832], [8.179, 4.051, 12.306], [0.236, 7.387, 9.933], [0.501, 5.879, 12.07], [7.866, 5.01, 7.511], [4.957, 4.532, 6.584], [5.914, 10.472, 7.982], [8.193, 0.012, 9.304], [1.022, 4.642, 8.473], [4.654, 8.32, 7.52], [6.249, 1.516, 10.306], [6.288, 8.928, 10.1], [7.579, 8.41, 7.811], [7.849, 2.363, 8.25], [8.886, 2.578, 12.252], [9.134, 9.117, 5.739], [8.258, 1.62, 13.348], [1.551, 3.405, 7.562], [7.16, 4.247, 9.882], [1.189, 8.236, 8.964], [6.87, 8.935, 12.569], [10.273, 5.987, 10.7], [4.641, 7.858, 11.815], [7.139, 3.821, 8.33], [3.651, 5.502, 11.587], [9.204, 5.132, 5.368], [3.131, 4.225, 10.696], [6.347, 9.361, 5.705], [3.873, 10.435, 6.108], [2.364, 4.864, 9.408], [5.619, 9.146, 11.558], [7.524, 7.031, 5.624], [6.262, 5.773, 11.799], [1.112, 1.513, 10.306], [2.306, 0.413, 6.25], [3.621, 0.918, 9.942], [7.704, 5.474, 5.962], [7.001, 9.549, 8.806], [0.225, 5.644, 5.755], [2.143, 3.384, 6.02], [7.676, 8.526, 6.186], [5.615, 3.677, 7.801], [6.231, 4.824, 5.556], [2.024, 1.841, 5.516], [4.968, 6.562, 9.572], [8.782, 2.0, 10.751], [0.423, 7.21, 5.299], [0.58, 5.734, 7.349], [1.295, 9.807, 5.584], [1.266, 4.502, 5.191], [0.193, 8.676, 6.024], [4.913, 6.398, 11.178], [7.587, 5.077, 11.185], [7.716, 1.537, 9.655], [8.649, 6.229, 10.849], [6.842, 9.199, 14.176], [4.332, 3.26, 10.27], [4.733, 1.728, 10.918], [8.911, 7.045, 21.63], [3.736, 0.468, 19.79], [7.161, 9.798, 23.404], [5.414, 8.509, 23.024], [2.118, 0.352, 17.613], [1.915, 4.525, 21.44], [3.634, 8.424, 19.406], [3.665, 2.115, 23.463], [5.574, 8.149, 17.75], [1.991, 5.747, 17.817], [10.19, 2.436, 15.729], [8.917, 3.266, 23.028], [0.162, 0.681, 21.93], [5.419, 4.517, 21.444], [0.167, 2.115, 23.457], [5.025, 0.127, 17.507], [1.188, 8.434, 18.228], [7.161, 3.243, 19.578], [8.912, 8.51, 23.023], [8.801, 9.752, 19.294], [3.658, 9.799, 23.398], [7.162, 7.357, 23.451], [3.679, 5.628, 19.826], [2.067, 1.015, 12.784], [9.054, 8.109, 18.183], [7.066, 0.482, 19.639], [7.163, 5.926, 21.924], [7.248, 1.854, 17.985], [3.621, 3.143, 19.319], [8.818, 5.657, 17.705], [5.363, 9.602, 19.313], [0.226, 3.126, 19.377], [2.047, 9.829, 19.378], [3.66, 7.359, 23.45], [3.663, 4.554, 23.396], [1.906, 4.257, 19.246], [0.183, 1.868, 17.512], [0.158, 9.8, 23.395], [3.661, 5.928, 21.924], [7.253, 6.984, 18.298], [7.218, 5.742, 19.818], [7.167, 2.113, 23.465], [3.663, 0.681, 21.936], [0.164, 4.556, 23.392], [3.778, 6.832, 18.153], [5.417, 9.768, 21.446], [1.914, 7.048, 21.626], [5.417, 3.263, 23.031], [1.916, 1.795, 21.642], [8.333, 9.566, 14.581], [5.412, 7.042, 21.634], [0.163, 0.165, 19.748], [1.91, 9.771, 21.44], [8.915, 4.52, 21.441], [1.916, 3.267, 23.026], [5.416, 1.792, 21.649], [3.668, 1.874, 17.548], [1.914, 2.98, 17.483], [8.914, 1.796, 21.644], [7.164, 0.678, 21.937], [7.104, 8.483, 19.656], [8.886, 2.967, 17.814], [5.459, 5.666, 17.87], [1.912, 8.511, 23.02], [0.135, 5.722, 19.704], [5.384, 4.208, 19.312], [0.162, 5.93, 21.918], [7.167, 4.554, 23.399], [8.907, 9.771, 21.444], [8.965, 4.304, 19.308], [0.103, 6.773, 17.745], [0.163, 7.36, 23.446], [1.485, 9.15, 16.185], [0.504, 7.409, 15.902], [3.3, 7.844, 16.479], [5.654, 10.333, 14.467], [0.124, -0.037, 15.876], [8.874, 0.461, 17.713], [6.211, 8.007, 15.09], [3.798, 1.965, 15.508], [2.05, 7.992, 12.631], [1.02, 4.57, 14.478], [8.86, 0.96, 15.196], [4.683, 2.238, 12.503], [3.877, 0.933, 13.82], [3.065, 9.738, 14.88], [9.436, 9.474, 11.703], [4.79, 9.141, 16.03], [7.238, 1.657, 16.002], [6.109, 3.794, 14.646]]}, "run_times": ["melt and quench of 2 cells with the learned potential PET-MAD, 64 runs (162 atoms): 2,123 to 4,220 s each on 4 vCPUs (AMD EPYC, Intel Xeon).", "r²SCAN relaxation, 127 runs (162 atoms): 100 to 1,238 s each on 16 vCPUs (AMD EPYC, Intel Xeon).", "HSE06 single point, 4 runs (162 atoms): 411 to 592 s each on 16 vCPUs (AMD EPYC)."]}